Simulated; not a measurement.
{"formula": "Ba2Au2Al6Ge3", "space_group": "I4mm", "property": "optical response and colour of a metal", "method": {"name": "r²SCAN", "program": "dft", "known_error": "In our tests on 21 metals, its reflectance near 633 nm missed the measured one by 4 percentage points in the median, but by 19 to 28 in copper, TiN and AuAl₂, and in an earlier test by 38 in VN."}, "notes": ["The spectrum is that of independent particles, without local fields or spin–orbit coupling. The free electrons' damping isn't calculated, but taken as 0.1 eV. The transitions between bands are smeared by 0.1 eV, and their lifetimes, which would smooth peaks and dips, are left out.", "A reflectance is a flat surface's at normal incidence, and the colour is that of its mirror reflection in daylight. They and ε are means over polarisations. The film is free-standing and has that mean ε, and the sunlight is AM1.5G. The sphere is far smaller than the wavelength, and a value for a range is a mean over photon energy. The dip is the lowest clear local minimum from 390 to 750 nm, and its place is only rough.", "The lowest plasmon is taken as the first energy at which ε₁ rises through zero with an ε₂ under 2, or under 5 if that zero is sharp. The strongest peak of energy loss can lie far higher. Over 8 eV ε₁ often grazes zero, so the plasmon can be many eV wide, and another zero could have counted. Its energy hasn't been tested against measurement."], "structure": {"cell": {"a": 4.325, "c": 30.632}, "sites": [["Ba", "2a", 0, 0, 0], ["Ba", "2a", 0, 0, 0.2949], ["Au", "2a", 0, 0, 0.1438], ["Au", "2a", 0, 0, 0.5497], ["Al", "4b", 0, 0.5, 0.0958], ["Al", "4b", 0, 0.5, 0.1903], ["Al", "4b", 0, 0.5, 0.4067], ["Ge", "2a", 0, 0, 0.456], ["Ge", "2a", 0, 0, 0.7398], ["Ge", "2a", 0, 0, 0.8603]], "relaxed_in": "r²SCAN", "starting_structure": "a calculated one, made by putting other elements into a structure from the Materials Project or the Crystallography Open Database and relaxing it with the learned potential PET-OMat"}, "values": {"unscreened_plasma_energy_of_free_electrons_eV": 3.04, "least_unscreened_plasma_energy_over_polarisations_eV": 0.91, "polarisation_of_plasmon_and_onset": "across c", "lowest_plasmon_eV": 12.58, "interband_onset_eV": null, "reflectance_percent": {"450 nm": 51, "550 nm": 51, "633 nm": 45, "650 nm": 44}, "permittivity_at_633_nm": {"ε1": 12, "ε2": 16}, "dip_in_reflectance": {"wavelength_nm": 660, "reflectance_percent": 44}, "interband_ε2": {"0.5 eV": 32, "0.75 eV": 27, "1 eV": 25, "1.25 eV": 19, "1.5 eV": 17, "2 eV": 17, "3 eV": 22, "5 eV": 7.1}, "colour_CIELAB": {"L*": 76, "a*": -3, "b*": -2, "C*": 4}, "sunlight_absorbed_by_an_opaque_piece_percent": 49, "daylight_through_a_10_nm_film_percent": 21, "width_of_hyperbolic_range_eV": 0.0, "absorption_of_a_small_sphere_in_water_um2_per_um3": {"400 to 700 nm": 10, "700 to 1350 nm": 6.0}, "mean_interband_ε2_from_800_to_2500_nm": 24}, "ground_state": {"method": "r²SCAN", "program": "dft", "energy_above_hull_meV_per_atom": 15, "magnetic_order": "none"}, "notes_on_the_results": {"notes": ["The free electrons' plasma energy is 3.04 eV (3.7 across c and 0.9 along c). The plasmon is given for light polarised across c, where the crystal conducts best. That polarisation's ε₁ first rises through zero at 1.20 eV, but with an ε₂ of 17 that is too damped to count as a plasmon. The lowest zero that is sharp, or has little loss, is the plasmon at 12.58 eV.", "Up to 8 eV, the mean ε₂ of the transitions between bands has a local peak of 22 at 2.9 eV. For light polarised across c, the ε₂ of the transitions between bands is already over 1 at 0.3 eV, the lowest energy that is looked at, so no onset is given. A clear window, in which it stays under 1 just above the plasmon, is looked for only where the plasmon lies under 5 eV.", "At 633 nm, depending on the polarisation, it reflects 42% across c and 51% along c, a contrast of 10 points by the unrounded values.", "The absorption of a small sphere of it in water has no strong, clear peak between 0.5 and 5 eV, but rises to 66 μm² per μm³ by 5 eV. The sphere's plasmon needs ε₁ near −3.5 and a small ε₂.", "From 0.3 eV, the lowest energy that is looked at, to 1.19 eV, ε₁ is negative for one polarisation and positive for another, and that is the widest of several such stretches. But to count as hyperbolic it has to be larger in size than ε₂ in both, and no such range is 0.05 eV wide. Within that stretch it comes nearest at 0.30 eV, where ε is −86 + 99i across c and 44 + 18i along c."]}, "run_times": {"this_property": ["r²SCAN single point with independent-particle optics (13 atoms, 200 k-points, 151 bands, k·p interpolation between the k-points): 96 s on 4 vCPUs (AMD EPYC)."]}}